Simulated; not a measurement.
{"formula": "Zn2In2S5", "space_group": "R3m", "property": "second-order optical susceptibility", "method": {"name": "r²SCAN perturbation theory to third order, for the electrons at low frequency with the ions held, on the structure from r²SCAN+rVV10", "program": "The DFT code, with our own scripts for the figures over directions", "known_error": "The error of these figures isn't known, since our tests against measurement counted no such run."}, "notes": ["The response has local fields but no excitons, and keeps r²SCAN's own gap, which is about 0.4 eV on its k-mesh, though a mesh can miss the band edges."], "caution": "Some of these results are doubtful; see the notes after them.", "values": {"powder_d_pm_per_V": null, "largest_d_with_pump_and_harmonic_polarised_alike_pm_per_V": null}, "structure": {"cell": {"a": 3.864, "c": 45.492}, "sites": [["Zn", "3a", 0, 0, 0], ["Zn", "3a", 0, 0, 0.1691], ["In", "3a", 0, 0, 0.407], ["In", "3a", 0, 0, 0.585], ["S", "3a", 0, 0, 0.0961], ["S", "3a", 0, 0, 0.2233], ["S", "3a", 0, 0, 0.3522], ["S", "3a", 0, 0, 0.4886], ["S", "3a", 0, 0, 0.951]], "relaxed_in": "r²SCAN+rVV10", "starting_structure": "a calculated one from the Materials Project"}, "ground_state": {"method": "r²SCAN+rVV10", "program": "dft", "energy_above_hull_meV_per_atom": 86, "magnetic_order": "none"}, "notes_on_the_results": {"notes": ["This run failed a check, so its figures are only in these notes, as calculated, and aren't given as values. In r²SCAN+rVV10 the least direct gap is only 0.37 eV, under our limit of 0.7 eV, below which a response of third order depends strongly on the gap, and may not be converged.", "d = χ⁽²⁾/2 in pm/V, with x along a and z along c: d₂₂ = +130, d₃₁ = +122, d₃₃ = +17.1, and symmetry gives the rest.", "Kurtz and Perry's root mean square over orientations, as for a powder, is 152 pm/V. With the pump and its harmonic polarised alike, d reaches 226 pm/V, at θ = 63° from z and φ = −30° from x.", "The electrons' refractive index at low frequency is 2.632 for light polarised across c and 2.790 along it. Miller's ratio, the powder's d over the cube of the mean susceptibility of 6.21, is 0.634 pm/V. The run bounds its own numerical error at 0.28 pm/V in an entry of d.", "The remaining notes are on the crystal's structure and ground state.", "In r²SCAN+rVV10, a gap as narrow as this crystal's is often half the real one, or less."]}, "run_times": {"this_property": ["r²SCAN DFPT Raman tensors and χ⁽²⁾ with their ground state (9 atoms, 64 k-points, 432-point k-mesh for the density and further k-points of its own for the field's response): 8.5 min on 16 vCPUs (AMD EPYC)."]}}